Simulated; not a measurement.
{"formula": "GdCu2Ge2", "space_group": "I4/mmm", "property": "Bader charges", "method": {"name": "r²SCAN, with Bader's analysis of the density", "program": "our DFT code", "known_error": "In our tests on over 100 crystals, our DFT code's and VASP's mean charges of an element differed by 0.01 e in the median, and by about 0.3 e at most, in perchlorates, where our DFT code's match a calculation with all the electrons."}, "notes": ["A Bader charge is not an oxidation state: in a salt it's usually smaller, and in an alloy it also counts how the atoms share the space.", "Our own script averages the atoms' charges, and gives any maximum of the density on a bond between two like atoms of a non-metal or metalloid to those atoms.", "Electrons between the atoms, as in an electride, count as an atom's unless the density has a maximum there.", "The remaining notes are on the crystal's structure and ground state.", "r²SCAN can choose the wrong magnetic order in a metal."], "caution": "The crystal's structure or ground state is in some doubt; see the notes after the results.", "values": {"mean_charges_e": {"Gd": 1.58, "Cu": -0.16, "Ge": -0.63}, "mean_basin_volumes_Å3": {"Gd": 17.7, "Cu": 14.1, "Ge": 19.3}}, "structure": {"cell": {"a": 4.063, "c": 10.226}, "sites": [["Gd", "2a", 0, 0, 0], ["Cu", "4d", 0, 0.5, 0.25], ["Ge", "4e", 0, 0, 0.3793]], "relaxed_in": "r²SCAN", "starting_structure": "a calculated one from the Open Quantum Materials Database"}, "ground_state": {"method": "r²SCAN", "program": "our DFT code", "energy_above_hull_meV_per_atom": 0, "magnetic_order": "antiferromagnetic"}, "notes_on_the_results": {"notes": ["The remaining notes are on the crystal's structure and ground state.", "Learned potentials relaxed some other structures of this formula and put them higher, and DFT didn't calculate them, so one may still be lower."]}, "run_times": {"this_property": ["Our DFT code, r²SCAN single point with Bader charges (10 atoms, 576 k-points, spin-polarised): 73 s on 16 vCPUs (AMD EPYC)."]}}